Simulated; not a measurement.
{"formula": "CdS", "space_group": "R3m", "property": "electric field gradients and quadrupole couplings", "method": {"name": "r²SCAN+rVV10", "program": "dft", "known_error": "In our tests on 74 crystals, 83 quadrupole couplings of various elements lay typically 10% from the measured ones, and within 25% four times in five, though small ones can be far off."}, "notes": ["The gradients are for atoms at rest. Vzz is the tensor's principal value of largest size. A coupling is the size of eQVzz/h, for the isotope's tabulated quadrupole moment Q (Stone, IAEA, INDC(NDS)-0833, 2021). A site's number counts its element's sites in the structure's order.", "The remaining notes are on the crystal's structure and ground state.", "The gap in r²SCAN+rVV10 is typically 20 to 30% too narrow, by our tests."], "structure": {"cell": {"a": 4.142, "c": 50.553}, "sites": [["Cd", "3a", 0, 0, 0], ["Cd", "3a", 0, 0, 0.1333], ["Cd", "3a", 0, 0, 0.2666], ["Cd", "3a", 0, 0, 0.4], ["Cd", "3a", 0, 0, 0.5333], ["S", "3a", 0, 0, 0.0502], ["S", "3a", 0, 0, 0.1835], ["S", "3a", 0, 0, 0.3168], ["S", "3a", 0, 0, 0.4502], ["S", "3a", 0, 0, 0.5835]], "relaxed_in": "r²SCAN+rVV10", "starting_structure": "a calculated one from the Alexandria database"}, "values": {"sites": {"Cd1": {"Vzz_1e21_V_per_m2": 0.143, "asymmetry": 0.0}, "Cd2": {"Vzz_1e21_V_per_m2": 0.25, "asymmetry": 0.0}, "Cd3": {"Vzz_1e21_V_per_m2": 0.49, "asymmetry": 0.0}, "Cd4": {"Vzz_1e21_V_per_m2": 0.26, "asymmetry": 0.0}, "Cd5": {"Vzz_1e21_V_per_m2": 0.21, "asymmetry": 0.0}, "S1": {"Vzz_1e21_V_per_m2": 0.043, "asymmetry": 0.0, "Vzz_axis": "along c (towards a neighbouring Cd)", "isotope": "33S", "quadrupole_coupling_size_MHz": 0.072, "highest_NQR_line_MHz": 0.036}, "S2": {"Vzz_1e21_V_per_m2": 0.046, "asymmetry": 0.0, "Vzz_axis": "along c (towards a neighbouring Cd)", "isotope": "33S", "quadrupole_coupling_size_MHz": 0.077, "highest_NQR_line_MHz": 0.038}, "S3": {"Vzz_1e21_V_per_m2": -0.115, "asymmetry": 0.0, "Vzz_axis": "along c (towards a neighbouring Cd)", "isotope": "33S", "quadrupole_coupling_size_MHz": 0.193, "highest_NQR_line_MHz": 0.096}, "S4": {"Vzz_1e21_V_per_m2": 0.042, "asymmetry": 0.0, "Vzz_axis": "along c (towards a neighbouring Cd)", "isotope": "33S", "quadrupole_coupling_size_MHz": 0.071, "highest_NQR_line_MHz": 0.035}, "S5": {"Vzz_1e21_V_per_m2": -0.045, "asymmetry": 0.0, "Vzz_axis": "along c (towards a neighbouring Cd)", "isotope": "33S", "quadrupole_coupling_size_MHz": 0.076, "highest_NQR_line_MHz": 0.038}}}, "ground_state": {"method": "r²SCAN+rVV10", "program": "dft", "energy_above_hull_meV_per_atom": 0, "magnetic_order": "none"}, "notes_on_the_results": {"notes": ["By Löwdin's projections, S2's p orbital along the axis of Vzz holds 1.75 electrons, and the two across it 1.75 each on average; S3's p orbital along the axis of Vzz holds 1.75 electrons, and the two across it 1.75 each on average; S5's p orbital along the axis of Vzz holds 1.75 electrons, and the two across it 1.75 each on average. These counts move charge from anions to cations, so they compare only between sites with like neighbours, and to about 0.03 electron. In our tests an imbalance of under 0.2 electron followed the gradient poorly."]}, "run_times": {"this_property": ["r²SCAN+rVV10 single point with electric field gradients (10 atoms, 196 k-points): 25 s on 4 vCPUs (AMD EPYC).", "r²SCAN+rVV10 single point (10 atoms, 196 k-points): 29 s on 4 vCPUs (AMD EPYC).", "Together these used 3.6 vCPU-minutes."]}}